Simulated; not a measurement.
{"formula": "MnSn4", "space_group": "I4/mmm", "property": "magnetic ground state among collinear orders", "method": {"name": "r²SCAN", "program": "dft", "known_error": "On metals of V to Ni other than oxides and halides in our tests, it told rightly whether a magnet has a net moment or is an antiferromagnet in 82 of 96, made strong magnets' net moments 14% too large on average, and gave moments to 13 of 22 that have no magnetic order. Its competing phases and elements may have used any of our builds. Put on one zero, their energies agreed within 0.13 meV per atom in nine of ten, but about one magnetic run in fifty ended in another state."}, "notes": ["The moments are spins alone, and a site's is that within a sphere whose radius is about 0.4 of its atom's shortest bond.", "The values with spin–orbit coupling rest on a further run, with no atom moved and the spins started along c. All the others leave it out.", "The polarisation is averaged over about 0.1 eV.", "Moments that are too large can reverse the polarisation's sign, as they do in iron.", "r²SCAN puts grey tin, the reference for Sn, about 0.1 eV per atom too far below white tin, the metal (against the real difference in Mehl et al., arXiv:2010.07168). So a metal's formation energy can be about 0.1 eV too high for each Sn atom, as our fit to measured intermetallics also finds, with a wide scatter. That changes its energy above the hull only where elemental Sn is a competing phase.", "In our tests r²SCAN made most magnetic metals' net moments too large, a few by over half. A weak moment can be several times too large, and even a large one may not be real."], "caution": "Some of these results are doubtful; see the notes after them.", "structure": {"cell": {"a": 4.476, "c": 12.773}, "sites": [["Mn", "2a", 0, 0, 0], ["Sn", "8g", 0, 0.5, 0.1346]], "relaxed_in": "r²SCAN", "starting_structure": "a calculated one from the Alexandria database"}, "values": {"magnetic_order": "ferromagnetic", "kind_of_order_is_decided_in_this_method": true, "net_moment_μB_per_formula_unit": 3.6, "magnetisation_T": 0.33, "site_moments_μB": {"Mn": 3.78, "Sn": -0.04}, "spin_polarisation_at_fermi_level_percent": 11, "with_spin_orbit": {"sizes_of_spin_moments_μB": {"Mn": 3.74}, "net_spin_moment_μB_per_formula_unit": 3.45}, "without_it_on_the_same_k_points": {"sizes_of_spin_moments_μB": {"Mn": 3.74}, "net_spin_moment_μB_per_formula_unit": 3.46}, "list_of_orders": [{"order": "parallel spins", "energy_meV_per_magnetic_atom": 0}, {"order": "spins opposed in 1/4 of the Mn–Mn pairs at 4.48 Å and 1/4 at 7.13 Å", "energy_meV_per_magnetic_atom": 18.3}, {"order": "spins opposed in half of the Mn–Mn pairs at 4.48 Å and half at 7.13 Å", "energy_meV_per_magnetic_atom": 41}, {"order": "spins opposed in all of the Mn–Mn pairs at 4.48 Å and half at 7.13 Å", "energy_meV_per_magnetic_atom": 64}]}, "ground_state": {"method": "r²SCAN", "program": "dft", "energy_above_hull_meV_per_atom": 70}, "notes_on_the_results": {"notes": ["By their coarse meshes of k-points, the list's energies can be several meV off.", "This is the lowest state found from five collinear starts. The list's distances and energies, per Mn, are from rougher runs with fewer k-points, on the structure relaxed from parallel spins. With the two compared states relaxed and with the full k-points, the best other state of short period (spins opposed in all of the pairs at 4.48 Å and half at 7.13 Å) lies 28 meV per Mn higher. An order that turns over less often, as with two layers up and two down, or unevenly, as with one spin in four, lies closer to parallel spins, at +10.7 meV per Mn with the full k-points, but isn't counted as the best other state. The list leaves out further states, from +93 up.", "The best other state, which lay at +64 meV per Mn in the rougher runs, has relaxed into a structure that differs from the ground state's by a strain of up to 3.0% and shifts of up to 0.05 Å. A start with parallel spins that is relaxed from there reaches no clearly lower form."]}}